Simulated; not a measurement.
{"formula": "NdCu4Al8", "space_group": "I4/mmm", "property": "surface energy and work function", "of": {"face": "(1 0 0)", "terminations": ["Al, with Al at 0.62 Å and 4 Cu at 0.87 Å beneath it as cut", "NdAl4, with Al at 1.32 Å beneath it as cut"]}, "method": {"name": "r²SCAN on a slab", "program": "our DFT code", "known_error": "In our r²SCAN tests, work functions were 0.2 eV too low on average and up to 0.7 (37 faces of 16 crystals), and five elements' mean surface energies within 21% of measurement; compounds' are untested."}, "notes": ["The surface stress is rough: in our test on one face of a metal, it went from 0.8 to 1.9 N/m with the mesh and the thickness.", "The cut breaks 24.4 Al–Al (2.65 to 3.17 Å), 17.7 Cu–Al (2.56 to 2.69 Å), 8.9 Nd–Cu (3.36 Å) and 6.7 Nd–Al (3.07 to 3.22 Å) bonds per nm², for the two new faces together.", "The slab's two sides differ, so its energy and stress are their means, and any pair of numbers is in the order of the terminations.", "The slab is bare and stoichiometric. A learned potential (PET-OMat) chose its cut and starting positions, from which r²SCAN relaxed it, with its middle held. A reconstruction may have been missed, and no other thickness was tried.", "The remaining notes are on the crystal's structure and ground state.", "Nd is calculated as trivalent, with its 4f electrons held in the core, so their moment and levels are left out. Its PAW file is pslibrary's, regenerated with an added f projector that was set by agreement with VASP."], "structure": {"cell": {"a": 8.794, "c": 5.126}, "sites": [["Nd", "2a", 0, 0, 0], ["Cu", "8f", 0.25, 0.25, 0.25], ["Al", "8i", 0.3493, 0, 0], ["Al", "8j", 0.2785, 0.5, 0]], "relaxed_in": "r²SCAN", "starting_structure": "a calculated one from the Materials Project", "slab": {"atoms": 39, "thickness_A": 13.2, "surface_cell": {"a": 5.13, "b": 8.79, "gamma": 90.0}}}, "values": {"mean_surface_energy_J_per_m2": 1.09, "work_function_eV": [4.41, 3.89], "mean_tensile_surface_stress_averaged_over_directions_N_per_m": 2.3, "outer_atoms_move_out_from_slab_middle_A": [{"Al": -0.13}, {"Al": {"least": -0.01, "greatest": 0.09}, "Nd": 0.06}]}, "ground_state": {"method": "r²SCAN", "program": "our DFT code", "energy_above_hull_meV_per_atom": 0, "magnetic_order_without_4f_moments": "none"}, "notes_on_the_results": {"notes": ["Another cut of this face gives 1.18 J/m², as the mean of its two sides."]}, "run_times": {"this_property": ["The learned potential PET-OMat, first guess at the structure, which DFT may not use (13 atoms): 13 s on 4 vCPUs (AMD EPYC).", "The learned potential PET-OMat, screening and relaxations of candidate slabs, 3 runs (at most 112 atoms): from 52 s (1 face) to 4.0 min (12 faces) on 16 vCPUs, summing to 6.0 min.", "Our DFT code, r²SCAN relaxation in a fixed cell (39 atoms, 40 k-points, cell with vacuum, 5 steps): 7.6 min on 4 vCPUs (AMD EPYC 7R43).", "Our DFT code, r²SCAN relaxation in a fixed cell (78 atoms, 20 k-points, cell with vacuum, 7 steps): 10 s on one H100 GPU.", "Our DFT code, r²SCAN relaxation in a fixed cell, 4 runs (cell with vacuum): from 31 s (39 atoms, 36 k-points, 4 steps) to 2.4 min (78 atoms, 18 k-points, 6 steps) on 16 vCPUs, summing to 4.3 min.", "Our DFT code, r²SCAN single point, 4 runs: from 42 s (13 atoms, 11×11×11 k-mesh) to 5.5 min (39 atoms, 77 k-points, cell with vacuum) on 4 vCPUs (Intel Xeon), summing to 12 min.", "Our DFT code, r²SCAN single point, 7 runs: from 22 s (26 atoms, 121 k-points, cell with vacuum) to 5.8 min (78 atoms, 42 k-points, cell with vacuum) on 16 vCPUs, summing to 14 min.", "Our DFT code, r²SCAN single point (26 atoms, 630 k-points): 6 s on one H100 GPU.", "Together these used 7.8 vCPU-hours and 16 s of an H100.", "These runs were for 6 cuts of its faces together."]}}